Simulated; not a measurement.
{"formula": "CsAlP2SeS6", "space_group": "C2", "property": "orbital make-up of the electronic states", "method": {"name": "r²SCAN+rVV10, with Löwdin's projections of the states", "program": "our DFT code", "known_error": "In our tests on 61 crystals, our DFT code and VASP agreed within 0.05 eV on a centre and 1 point on a share nine times in ten, but another choice of orbitals often changes a share by 10 to 60% of itself, and typically moves a centre by 0.1 eV, or by 0.3 for an early metal's d and 0.7 for a metal's p."}, "notes": ["Our DFT code projects the states on free atoms' orbitals, made orthogonal by Löwdin's method, and our own script averages over energy, so counts and shares are approximate.", "A shell's centre is the mean energy of the middle 80% of its filled states, over all its element's atoms, and its marks are the means around their 10% and 90% points. Its count includes its share of the bonds, so a formally empty shell has one too.", "Energies are from the valence-band top, and states are counted down to −17 eV. A shell may have gaps between its marks, so its centre is a mean and needn't be a level. Weight in a distant band can pull a mark far out, and the centre too.", "The shares of the highest filled and the lowest empty state are means over any states that are degenerate with them. Those within 0.3 eV can differ, since a flatter band nearby can outweigh that state.", "The rest of the states lies in shells that aren't named, such as most elements' outer s, or in no orbital, as between the atoms. Most metals' empty p shells aren't projected on, so their neighbours' counts and shares take in part of that weight.", "The empty d shell of Cs isn't projected on, so the other atoms' shares take in part of that weight.", "These states are calculated without spin–orbit coupling, which would split Cs 5p and Se 4p.", "The remaining notes are on the crystal's structure and ground state.", "The gap in r²SCAN+rVV10 is typically 20 to 30% too narrow, by our tests."], "values": {"filled_shells": {"Cs 5p": {"electrons_per_atom": 6.0, "centre_eV": -7.26, "lower_mark_eV": -7.4, "upper_mark_eV": -6.9}, "Al 3p": {"electrons_per_atom": 1.7, "centre_eV": null, "lower_mark_eV": null, "upper_mark_eV": -1.9}, "P 3p": {"electrons_per_atom": 2.8, "centre_eV": null, "lower_mark_eV": null, "upper_mark_eV": -3.5}, "Se 4p": {"electrons_per_atom": 4.3, "centre_eV": -2.39, "lower_mark_eV": -6.6, "upper_mark_eV": -0.2}, "S 3p": {"electrons_per_atom": 4.6, "centre_eV": -2.22, "lower_mark_eV": -5.9, "upper_mark_eV": -0.4}}, "shares_within_0.3_eV_of_the_valence_band_top_percent": {"S 3p": 73, "Se 4p": 24, "P 3p": 1, "the rest": 3}, "shares_within_0.3_eV_of_the_conduction_band_bottom_percent": {"S 3p": 32, "Se 4p": 18, "P 3p": 14, "Al 3p": 1, "the rest": 35}, "shares_of_the_highest_filled_state_percent": {"S 3p": 73, "Se 4p": 25, "the rest": 2}, "shares_of_the_lowest_empty_state_percent": {"S 3p": 34, "Se 4p": 15, "P 3p": 13, "Al 3p": 1, "the rest": 37}}, "structure": {"cell": {"a": 8.739, "b": 9.493, "c": 6.872, "beta": 96.87}, "sites": [["Cs", "2a", 0, 0, 0], ["Al", "2b", 0, 0.6027, 0.5], ["P", "4c", 0.2052, 0.2526, 0.5755], ["Se", "2b", 0, 0.1043, 0.5], ["S", "4c", 0.1402, 0.4276, 0.7115], ["S", "4c", 0.1554, 0.6315, 0.2344], ["S", "4c", 0.1803, 0.7755, 0.6613]], "relaxed_in": "r²SCAN+rVV10", "starting_structure": "a calculated one from the Open Quantum Materials Database"}, "ground_state": {"method": "r²SCAN+rVV10", "program": "our DFT code", "energy_above_hull_meV_per_atom": 0, "magnetic_order": "none"}, "notes_on_the_results": {"notes": ["Part of Al 3p lies far down, among the s bands, which pull its lower mark down to −14.3 eV, and can pull its centre too, which comes out at −6.69 eV, so neither is given as a value.", "Part of P 3p lies far down, among the s bands, which pull its lower mark down to −13.0 eV, and can pull its centre too, which comes out at −7.17 eV, so neither is given as a value.", "The highest energy at which Cs 5p holds most of the states is −7.07 eV, and the next band begins 1.30 eV above that."]}, "run_times": {"this_property": ["Our DFT code, r²SCAN+rVV10 single point with density of states (11 atoms, 4×4×4 k-mesh, 648-point k-mesh for the density of states): 27 s on 16 vCPUs (AMD EPYC)."]}}